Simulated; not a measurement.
{"formula": "Ca2Sn2S5", "space_group": "Cmc2_1", "property": "surface energy and band edges", "of": {"face": "(0 1 1)", "terminations": ["S, with CaS2 at 1.68 Å beneath it as cut", "S, with Ca at 0.15 Å and S at 0.40 Å beneath it as cut"]}, "method": {"name": "r²SCAN+rVV10 on a slab", "program": "dft"}, "notes": ["The cut isn't flat, but goes round some atoms.", "The cut breaks 5.7 Ca–S (2.86 to 3.10 Å) and 1.1 Sn–S (2.38 Å) bonds per nm², for the two new faces together.", "The slab's two sides differ, so its energy and stress are their means, and any pair of numbers is in the order of the terminations.", "The slab is bare and stoichiometric. A learned potential (PET-OMat) chose its cut.", "The values leave out spin–orbit coupling.", "The remaining notes are on the crystal's structure and ground state.", "The gap in r²SCAN+rVV10 is typically 20 to 30% too narrow, by our tests."], "caution": "Some of these results are doubtful; see the notes after them.", "structure": {"cell": {"a": 3.849, "b": 19.276, "c": 12.199}, "sites": [["Ca", "4a", 0, 0.1315, 0], ["Ca", "4a", 0, 0.1472, 0.3305], ["Sn", "4a", 0, 0.2021, 0.6144], ["Sn", "4a", 0, 0.4741, 0.2545], ["S", "4a", 0, 0.0064, 0.6316], ["S", "4a", 0, 0.2749, 0.9646], ["S", "4a", 0, 0.3326, 0.6599], ["S", "4a", 0, 0.3604, 0.3294], ["S", "4a", 0, 0.4493, 0.9035]], "relaxed_in": "r²SCAN+rVV10", "starting_structure": "a calculated one from the Open Quantum Materials Database", "slab": {"atoms": 72, "thickness_A": 20.6, "surface_cell": {"a": 3.85, "b": 22.81, "gamma": 90.0}}}, "values": {"mean_surface_energy_J_per_m2": null, "ionisation_energy_eV": null, "electron_affinity_eV": null}, "ground_state": {"method": "r²SCAN+rVV10", "program": "dft", "energy_above_hull_meV_per_atom": 108, "magnetic_order": "none"}, "notes_on_the_results": {"notes": ["As cut, the slab has an electric field inside, from a polar cut or from charge that passes between its sides, and it wasn't relaxed. Another termination of this face needn't have one. Such a field tilts a slab's levels, and makes its energy depend on its thickness. So its figures are unreliable, and none is given as a value."], "on_the_method": {"known_error": "None applies, since it gives no value."}}, "run_times": {"this_property": ["The learned potential PET-OMat, first guess at the structure, which DFT may not use (18 atoms): 9 s on 4 vCPUs (AMD EPYC).", "The learned potential PET-OMat, screening and relaxations of candidate slabs, 5 runs (at most 128 atoms): from 43 s (1 face) to 5.4 min (14 faces) on 16 vCPUs, summing to 15 min.", "r²SCAN+rVV10 relaxation in a fixed cell, 7 runs (cell with vacuum): from 23 s (36 atoms, 10 k-points, 6 steps) to 3.6 min (54 atoms, 20 k-points, 6 steps) on 16 vCPUs, summing to 12 min.", "r²SCAN+rVV10 single point, 24 runs: from 9 s (18 atoms, 52 k-points) to 12 min (108 atoms, 32 k-points, cell with vacuum) on 16 vCPUs, summing to 48 min.", "r²SCAN+rVV10 single point, 4 runs (18 atoms): from 30 s (36 k-points) to 36 s (30 k-points) on 4 vCPUs (Intel Xeon), summing to 2.1 min.", "r²SCAN+rVV10 single point with band energies, 2 runs (cell with vacuum): 3.1 min (54 atoms, 12 k-points, bands at 21 k-points) and 14 min (162 atoms, 6 k-points, bands at 9 k-points) on 16 vCPUs (Intel Xeon).", "r²SCAN+rVV10 single point with band energies, 2 runs (18 atoms, bands at 1 k-point): 9 s (20 k-points) and 36 s (60 k-points) on 4 vCPUs.", "HSE06 single point with band energies (18 atoms, 60 k-points, bands at 1 k-point): 31 s on 32 vCPUs (Intel Xeon).", "HSE06 single point (108 atoms, 2 k-points, cell with vacuum): 5.7 min on 16 vCPUs (Intel Xeon).", "Together these used 26 vCPU-hours.", "These runs were for 8 cuts of its faces together."]}}